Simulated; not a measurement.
{"formula": "Sc4BSeS2", "space_group": "I-4m2", "property": "relaxed structure and formation energy", "method": {"name": "r²SCAN", "program": "dft", "known_error": "On compounds other than oxides and halides in our tests, it missed measured formation enthalpies by 0.06 eV per atom and volumes by 1.6% on average. Its competing phases and elements may have used any of our builds. Put on one zero, their energies agreed within 0.13 meV per atom in nine of ten, but about one magnetic run in fifty ended in another state."}, "notes": ["A learned potential took the relaxation's first steps, and DFT finished it. No distortion of lower symmetry was looked for, except any that an order of spins or orbitals brings, so the crystal may be unstable against one.", "The hull is built from a list of measured and predicted phases of these elements, in the same method. Most of those were relaxed by a learned potential and then loosely by DFT, which in a few left the potential's cell as it was.", "In our tests the cohesive energies of 22 transition metals missed by 0.4 eV per atom on average, and a compound carries its elements' errors in proportion.", "The states at the Fermi level are averaged over about 0.1 eV.", "A label such as Sc1 counts that element's sites, in the structure's order.", "Our list of phases has no other structure of this formula, so none was compared."], "values": {"formation_energy_eV_per_atom": -1.653, "energy_above_hull_meV_per_atom": 83, "cohesive_energy_eV_per_atom": 5.5, "band_gap_eV": 0.0, "states_at_fermi_level_per_eV_per_atom": 0.25, "unenhanced_sommerfeld_coefficient_mJ_per_K2_per_mol_of_atoms": 0.58, "density_g_per_cm3": 3.88, "volume_Å3_per_atom": 17.87, "magnetic_order": "none", "dimensions_of_bonding": 3, "is_polar": false, "nearest_neighbours_Å": {"Sc–B": 2.36, "Sc–S": 2.58, "Sc–Se": 2.62}, "neighbours": {"Sc1": "1 B at 2.36 Å, 2 Se at 2.62 Å, 3 S (2 at 2.62 and 1 at 2.91 Å) and 4 Sc (2 at 3.48 and 2 at 3.55 Å) [ScBSe₂S₃ octahedron, uneven bonds, angles 84 to 96°]", "Sc2": "3 S (1 at 2.58 and 2 at 2.60 Å), 2 B at 2.60 Å, 1 Se at 2.69 Å and 8 Sc (2 at 3.48, 2 at 3.55 and 4 at 3.68 Å) [ScS₃B₂Se octahedron]", "B": "6 Sc (2 at 2.36 and 4 at 2.60 Å)", "Se": "6 Sc (4 at 2.62 and 2 at 2.69 Å)", "S1": "6 Sc (4 at 2.60 and 2 at 2.91 Å)", "S2": "6 Sc (2 at 2.58 and 4 at 2.62 Å)"}, "lowest_mixture_of_other_formulas": [{"formula": "Sc6BS5", "space_group": "C2/m", "share_of_atoms": 0.6, "formation_energy_eV_per_atom": -1.933, "structure_is_by_analogy": true}, {"formula": "Sc6BSe5", "space_group": "C2/m", "share_of_atoms": 0.3, "formation_energy_eV_per_atom": -1.696, "structure_is_by_analogy": true}, {"formula": "ScB2", "space_group": "P6/mmm", "share_of_atoms": 0.075, "formation_energy_eV_per_atom": -0.903, "structure_is_from": "the Materials Project"}, {"formula": "Sc", "share_of_atoms": 0.025}], "energy_above_that_mixture_meV_per_atom": 83}, "structure": {"cell": {"a": 5.208, "c": 10.54}, "sites": [["Sc", "4e", 0, 0, 0.2242], ["Sc", "4f", 0, 0.5, 0.5048], ["B", "2a", 0, 0, 0], ["Se", "2c", 0, 0.5, 0.25], ["S", "2b", 0, 0, 0.5], ["S", "2d", 0, 0.5, 0.75]], "relaxed_in": "r²SCAN", "before_relaxation": {"source": "a calculated one from the Alexandria database", "space_group": "I-4m2", "cell": {"a": 5.22, "c": 10.521}, "sites": [["Sc", "4e", 0, 0, 0.2265], ["Sc", "4f", 0, 0.5, 0.505], ["B", "2a", 0, 0, 0], ["Se", "2c", 0, 0.5, 0.25], ["S", "2b", 0, 0, 0.5], ["S", "2d", 0, 0.5, 0.75]]}}, "notes_on_the_results": {"notes": ["Through its 2 Se and 3 S, Sc1 shares edges with 8 Sc, and corners with 9 Sc (Sc–S/Se–Sc 84 to 180°). Through its 1 Se and 3 S, Sc2 shares edges with 4 Sc, and corners with 12 Sc (Sc–S/Se–Sc 84 to 180°). That count leaves out B.", "The formation energy is relative to hcp Sc (ferromagnetic in r²SCAN, unlike the real metal; the moments lower that metal by about 40 meV per Sc atom), α-rhombohedral B, trigonal Se and orthorhombic S₈.", "No lower state came from starting with parallel spins."]}, "run_times": {"relaxation_and_ground_state": ["The learned potential PET-MAD, first guess at the structure, which DFT may not use (8 atoms): 10 s on 4 vCPUs (Intel Xeon).", "r²SCAN single point, 5 runs (8 atoms): from 7 s (245 k-points, light settings) to 13 s (245 k-points, spin-polarised, light settings) on 4 vCPUs, summing to 54 s.", "r²SCAN relaxation (8 atoms, 245 k-points, 5 steps): 15 s on 4 vCPUs (AMD EPYC).", "r²SCAN single point with band energies (8 atoms, 400 k-points, bands at 153 k-points): 25 s on 4 vCPUs (Intel Xeon).", "Together these used 6.9 vCPU-minutes."]}}